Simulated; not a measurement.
{"formula": "Hf2ZrNi4As4", "space_group": "Pm", "property": "Bader charges", "method": {"name": "r²SCAN, with Bader's analysis of the density", "program": "our DFT code", "known_error": "In our tests on over 100 crystals, our DFT code's and VASP's mean charges of an element differed by 0.01 e in the median, and by about 0.3 e at most, in perchlorates, where our DFT code's match a calculation with all the electrons."}, "notes": ["Sites are numbered by element in the order of the structure's list, and are given only where an element's atoms differ by 0.05 e or more.", "A Bader charge is not an oxidation state: in a salt it's usually smaller, and in an alloy it also counts how the atoms share the space.", "Our own script averages the atoms' charges, and gives any maximum of the density on a bond between two like atoms of a non-metal or metalloid to those atoms.", "Electrons between the atoms, as in an electride, count as an atom's unless the density has a maximum there.", "The values leave out spin–orbit coupling."], "values": {"mean_charges_e": {"Hf": 1.67, "Zr": 1.56, "Ni": -0.21, "As": -1.01}, "charges_of_unlike_sites_e": {"Ni1": -0.13, "Ni2": -0.23, "Ni3": -0.26, "Ni4": -0.25, "As1": -0.84, "As2": -0.92, "As3": -1.24, "As4": -1.05}, "mean_basin_volumes_Å3": {"Hf": 13.5, "Zr": 13.5, "Ni": 13.0, "As": 20.6}}, "structure": {"cell": {"a": 6.402, "b": 3.797, "c": 7.19, "beta": 90.05}, "sites": [["Hf", "1a", 0, 0, 0], ["Hf", "1b", 0.4571, 0.5, 0.5131], ["Zr", "1a", 0.5084, 0, 0.1347], ["Ni", "1a", 0.1224, 0, 0.3795], ["Ni", "1a", 0.5989, 0, 0.7594], ["Ni", "1b", 0.3431, 0.5, 0.8802], ["Ni", "1b", 0.8311, 0.5, 0.2628], ["As", "1a", 0.2167, 0, 0.6964], ["As", "1a", 0.7546, 0, 0.4534], ["As", "1b", 0.2096, 0.5, 0.2], ["As", "1b", 0.723, 0.5, 0.9226]], "relaxed_in": "r²SCAN", "starting_structure": "a calculated one from the Open Quantum Materials Database"}, "ground_state": {"method": "r²SCAN", "program": "our DFT code", "energy_above_hull_meV_per_atom": 20, "magnetic_order": "none"}, "run_times": {"this_property": ["Our DFT code, r²SCAN single point with Bader charges (11 atoms, 500 k-points): 40 s on 16 vCPUs (AMD EPYC)."]}}